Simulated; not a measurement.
{"formula": "MgRhBi", "space_group": "F-43m", "property": "optical response and colour of a metal", "method": {"name": "r²SCAN", "program": "dft", "known_error": "In our tests on 21 metals, its reflectance near 633 nm missed the measured one by 4 percentage points in the median, but by 19 to 28 in copper, TiN and AuAl₂, and in an earlier test by 38 in VN."}, "notes": ["The spectrum is that of independent particles, without local fields or spin–orbit coupling. The free electrons' damping isn't calculated, but taken as 0.1 eV. The transitions between bands are smeared by 0.1 eV, and their lifetimes, which would smooth peaks and dips, are left out.", "A reflectance is a flat surface's at normal incidence, and the colour is that of its mirror reflection in daylight. They and ε are means over polarisations. The film is free-standing and has that mean ε, and the sunlight is AM1.5G. The sphere is far smaller than the wavelength, and a value for a range is a mean over photon energy. The dip is the lowest clear local minimum from 390 to 750 nm, and its place is only rough.", "The lowest plasmon is taken as the first energy at which ε₁ rises through zero with an ε₂ under 2, or under 5 if that zero is sharp. The strongest peak of energy loss can lie far higher."], "values": {"unscreened_plasma_energy_of_free_electrons_eV": 6.21, "lowest_plasmon_eV": 2.79, "interband_onset_eV": null, "width_of_clear_window_above_plasmon_eV": 0.0, "reflectance_percent": {"450 nm": 34, "550 nm": 46, "633 nm": 49, "650 nm": 49}, "permittivity_at_633_nm": {"ε1": -2.7, "ε2": 10}, "dip_in_reflectance": {"wavelength_nm": 420, "reflectance_percent": 25}, "interband_ε2": {"0.5 eV": 40, "0.75 eV": 35, "1 eV": 13, "1.25 eV": 7.6, "1.5 eV": 5.2, "2 eV": 9.9, "3 eV": 5.6, "5 eV": 5.1}, "plasmonic_quality_−ε1/ε2_at_633_nm": 0.26, "colour_CIELAB": {"L*": 74, "a*": -3, "b*": 13, "C*": 13}, "sunlight_absorbed_by_an_opaque_piece_percent": 37, "daylight_through_a_10_nm_film_percent": 42, "absorption_of_a_small_sphere_in_water_um2_per_um3": {"400 to 700 nm": 28, "700 to 1350 nm": 8.5}, "mean_interband_ε2_from_800_to_2500_nm": 20}, "structure": {"cell": {"a": 6.356}, "sites": [["Mg", "4a", 0, 0, 0], ["Rh", "4c", 0.25, 0.25, 0.25], ["Bi", "4b", 0.5, 0.5, 0.5]], "relaxed_in": "r²SCAN", "starting_structure": "a calculated one, made by putting other elements into a structure from the Materials Project or the Crystallography Open Database and relaxing it with the learned potential PET-OMat"}, "ground_state": {"method": "r²SCAN", "program": "dft", "energy_above_hull_meV_per_atom": 34, "magnetic_order": "none"}, "notes_on_the_results": {"notes": ["With the transitions between bands, the lowest plasmon lies at 2.79 eV, where the mean ε₁ rises through zero and ε₂, with the free electrons' part, is 4.8. With such a loss a zero counts only if its width is under a fifth of its energy, and this one's width is 0.50 eV.", "Up to 8 eV, the mean ε₂ of the transitions between bands has local peaks of 53 at 0.6 eV, 9.9 at 2.0 eV, 13 at 3.6 eV and 9.9 at 6.4 eV. It is already over 1 at 0.3 eV, the lowest energy that is looked at, so no onset is given. It is over 1 at the plasmon, so no clear window, in which it would stay under 1, opens there.", "Between 0.5 and 5 eV, a small sphere of it in water absorbs with its most prominent peak at 4.22 eV, where its cross-section for each volume is 87 μm² per μm³ and ε is −2.6 + 5.0i. The sphere's plasmon needs ε₁ near −3.5 and a small ε₂."]}, "run_times": {"this_property": ["r²SCAN single point with independent-particle optics (3 atoms, 1,024 k-points, 24 empty bands, k·p interpolation between the k-points): 31 s on 4 vCPUs (AMD EPYC)."]}}